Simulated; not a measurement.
{"formula": "RaSrCuO3", "space_group": "C2/m", "property": "a calculation that gave no result", "of": {"calculation": "magnetocrystalline anisotropy", "settings": {"functional": "r2SCAN", "self-consistent": false}}, "method": {"name": "magnetocrystalline anisotropy, for the crystal as relaxed in r²SCAN+U (U = 3 eV on Cu)", "program": "dft"}, "notes": ["The remaining notes are on the crystal's structure and ground state.", "Nearly all the compounds of Ra from which the hull is built are copies of like elements' compounds, so a missing competing phase is likelier than usual.", "In our tests on ten oxides and oxychlorides of divalent Cu, the gap in r²SCAN with a U missed measured ones by 0.4 eV on average, and was from 1.0 too narrow to 0.4 too wide.", "r²SCAN+U can choose the wrong magnetic order, or give one to a crystal that really has none."], "structure": {"cell": {"a": 13.507, "b": 4.032, "c": 7.502, "beta": 105.73}, "sites": [["Ra", "4i", 0.1449, 0, 0.0767], ["Sr", "4i", 0.1464, 0, 0.5692], ["Cu", "4i", 0.5012, 0, 0.2776], ["O", "4i", -0.0005, 0, 0.7232], ["O", "4i", 0.3516, 0, 0.1986], ["O", "4i", 0.3475, 0, 0.6559]], "relaxed_in": "r²SCAN+U (U = 3 eV on Cu)", "starting_structure": "a guess, made by putting other elements into another crystal's structure, with its cell estimated from like compounds, by learned potentials and a fit to DFT's volumes"}, "ground_state": {"method": "r²SCAN+U", "program": "dft", "energy_above_hull_meV_per_atom": 15, "magnetic_order": "antiferromagnetic"}, "notes_on_the_results": {"notes": ["The anisotropy is not settled, since second variation couldn't be solved, and self-consistent runs alone aren't made for an order of so low a symmetry. The finest k-mesh has 24 points, with a smearing of 0.05 eV."]}, "run_times": {"this_calculation": ["r²SCAN single point with force-theorem magnetic anisotropy, stopped by an error (24 atoms, 24 k-points, spin-polarised): 56 s on 16 vCPUs (AMD EPYC).", "r²SCAN single point (24 atoms, 24 k-points, spin-polarised): 51 s on 16 vCPUs (Intel Xeon).", "pymatgen, Ewald sums of magnetic dipoles: 1 s on 4 vCPUs (Intel Xeon).", "Together these used 29 vCPU-minutes."]}}